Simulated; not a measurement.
{"formula": "Ca2Ag3ZnSn4", "space_group": "P-4m2", "property": "plasma frequency and Fermi velocity", "method": {"name": "r²SCAN", "program": "The DFT code and BoltzTraP2 26.3.1", "known_error": "In our tests on 28 metals, its plasma frequencies missed the measured ones by 13% in the median and were mostly too high, most of all in the magnets Fe and FeSn, at 1.7 and 2.6 times the measured."}, "notes": ["BoltzTraP2 interpolated the bands from 1416 irreducible k-points. The sums over the Fermi surface are at 300 K, without spin–orbit coupling. The plasma frequency is Drude's, unscreened. All electrons are taken to have one mean free path λ, which isn't calculated. Correlations that make electrons heavier are left out.", "The remaining notes are on the crystal's structure and ground state.", "r²SCAN puts grey tin, the reference for Sn, about 0.1 eV per atom too far below white tin, the metal (against the real difference in Mehl et al., arXiv:2010.07168). So a metal's formation energy can be about 0.1 eV too high for each Sn atom, as our fit to measured intermetallics also finds, with a wide scatter. That changes its energy above the hull only where elemental Sn is a competing phase."], "structure": {"cell": {"a": 4.402, "c": 12.343}, "sites": [["Ca", "2g", 0, 0.5, 0.2374], ["Ag", "1a", 0, 0, 0], ["Ag", "2g", 0, 0.5, 0.649], ["Zn", "1b", 0.5, 0.5, 0], ["Sn", "1c", 0.5, 0.5, 0.5], ["Sn", "1d", 0, 0, 0.5], ["Sn", "2g", 0, 0.5, 0.8652]], "relaxed_in": "r²SCAN", "starting_structure": "a calculated one from the Alexandria database"}, "values": {"plasma_frequency_eV": 4.41, "rms_fermi_velocity_1e5_m_per_s": 7.73, "resistivity_times_mean_free_path_1e-16_ohm_m2": 20.8, "lowest_plasma_frequency_eV": 2.24, "highest_plasma_frequency_eV": 5.17, "resistivity_times_mean_free_path_along_best_axis_1e-16_ohm_m2": 15.5, "resistivity_times_mean_free_path_along_worst_axis_1e-16_ohm_m2": 65.2}, "ground_state": {"method": "r²SCAN", "program": "dft", "energy_above_hull_meV_per_atom": 43, "magnetic_order": "none"}, "notes_on_the_results": {"notes": ["The plasma frequency is 5.17 eV in the ab plane and 2.24 along c, with a root mean square of 4.41. On their own k-mesh, these sums have 0.30 states per eV and atom at the Fermi level.", "The resistivity times λ is 15.5 × 10⁻¹⁶ Ω m² in the ab plane and 65.2 along c, with a harmonic mean of 20.8."]}, "run_times": {"this_property": ["r²SCAN single point with band energies (10 atoms, 196 k-points, bands at 45 k-points): 39 s on 4 vCPUs (AMD EPYC).", "r²SCAN single point with band energies, 8 runs (10 atoms, 196 k-points): from 15 s (bands at 98 k-points) to 65 s (bands at 1,416 k-points) on 16 vCPUs (AMD EPYC), summing to 4.6 min.", "BoltzTraP2, band interpolation and Boltzmann transport, 5 runs (10 atoms, 6 bands): from 6 s (45 irreducible k-points) to 23 s (1,416 irreducible k-points) on 4 vCPUs (AMD EPYC), summing to 63 s.", "Together these used 81 vCPU-minutes."]}}